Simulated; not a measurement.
{"formula": "BaTiO3", "space_group": "P4mm", "property": "the elastic constants, and the bulk, shear and Young's moduli", "method": {"name": "small strains, starting from the crystal as relaxed in r²SCAN+D3", "program": "our DFT code", "run_in": "r²SCAN+D3", "as_run": ["Our DFT code strained the relaxed crystal, in r²SCAN+D3."], "in_general": "The cell is strained slightly along each independent direction, its atoms are relaxed, and the elastic constants are read from the stresses, in the ground state's own method and magnetic order. The moduli are Hill's means for a dense polycrystal at 0 K. They say how a perfect crystal gives at first, and nothing of when it yields or breaks. Our DFT code, VASP or ABINIT gives the forces and stresses, and our own scripts fit the constants to them. Outside our DFT code they also relax the atoms, and they correct VASP's stress for its cutoff."}, "notes": ["Our DFT code strained the relaxed crystal, in r²SCAN+D3."], "caution": "Some of these results are doubtful; see the notes after them.", "values": {"bulk_modulus_in_GPa": null, "shear_modulus_in_GPa": null, "Young's_modulus_in_GPa": null}, "structure": {"cell": {"a": 3.965, "c": 4.072}, "sites": [["Ba", "1a", 0, 0, 0], ["Ti", "1b", 0.5, 0.5, 0.4829], ["O", "1b", 0.5, 0.5, 0.033], ["O", "2c", 0.5, 0, 0.519]], "relaxed_in": "r²SCAN+D3", "starting_structure": "a measured one from the Crystallography Open Database"}, "notes_on_the_results": {"notes": ["Stiffness: no reliable result. Two cells with opposite strains lie on average 0.56 meV per atom lower than they would if their stress were linear in the strain, so the stresses give no reliable elastic constants. That happens where the atoms are about to shift off their places, and any strain of that kind tips them.", "A linear fit to the stresses all the same gives, in GPa, C₁₁ = 306, C₁₂ = 111, C₁₃ = 92.1, C₃₃ = 141, C₄₄ = 93.1, C₆₆ = 133 (atoms relaxed under strains of about 1%, x along a and y in the plane of a and b). Hill's mean of those gives a bulk modulus of 138 GPa and a shear modulus of 88.2 GPa. These numbers may be far off, and don't count as results."]}, "run_times": {"this_calculation": ["Our DFT code, r²SCAN+D3 relaxation in a fixed cell for the elastic constants, 5 runs (5 atoms, 250 k-points): from 6 s (1 step) to 30 s (7 steps) on 4 vCPUs, summing to 97 s."]}}